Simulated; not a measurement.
{"formula": "Sr2CaMoO6", "space_group": "Fm-3m", "property": "electric field gradients and quadrupole couplings", "method": {"name": "r²SCAN", "program": "dft", "known_error": "In our tests on 74 crystals, 83 quadrupole couplings of various elements lay typically 10% from the measured ones, and within 25% four times in five, though small ones can be far off."}, "notes": ["The gradients are for atoms at rest. Vzz is the tensor's principal value of largest size. A coupling is the size of eQVzz/h, for the isotope's tabulated quadrupole moment Q (Stone, IAEA, INDC(NDS)-0833, 2021).", "The remaining notes are on the crystal's structure and ground state.", "A real form can lie above another if it is made at high pressure or temperature. DFT can also misrank two forms, as r²SCAN puts rutile above anatase, and hcp Co above bcc.", "The gap in r²SCAN is typically 20 to 30% too narrow, by our tests."], "values": {"sites": {"Sr": {"Vzz_1e21_V_per_m2": 0.0}, "Ca": {"Vzz_1e21_V_per_m2": 0.0}, "Mo": {"Vzz_1e21_V_per_m2": 0.0}, "O": {"Vzz_1e21_V_per_m2": -1.45, "asymmetry": 0.0, "Vzz_axis": "along ⟨100⟩ (towards a neighbouring Mo)", "isotope": "17O", "quadrupole_coupling_size_MHz": 0.896, "highest_NQR_line_MHz": 0.269}}}, "structure": {"cell": {"a": 8.247}, "sites": [["Sr", "8c", 0.25, 0.25, 0.25], ["Ca", "4a", 0, 0, 0], ["Mo", "4b", 0.5, 0.5, 0.5], ["O", "24e", 0.2689, 0, 0]], "relaxed_in": "r²SCAN", "starting_structure": "a calculated one from the Materials Project"}, "ground_state": {"method": "r²SCAN", "program": "dft", "energy_above_hull_meV_per_atom": 68, "magnetic_order": "none"}, "notes_on_the_results": {"notes": ["Among the atoms of O, Vzz lies along 3 different directions.", "By Löwdin's projections, O's p orbital along the axis of Vzz holds 1.64 electrons, and the two across it 1.65 each on average. These counts move charge from anions to cations, so they compare only between sites with like neighbours, and to about 0.03 electron. In our tests an imbalance of under 0.2 electron followed the gradient poorly.", "The remaining notes are on the crystal's structure and ground state.", "The crystal lies 68 meV per atom above another structure of this formula, a measured one (COD 1536764) in space group P2_1/c."]}, "run_times": {"this_property": ["r²SCAN single point with electric field gradients (10 atoms, 7×7×7 k-mesh): 5 s on 4 vCPUs (AMD EPYC).", "r²SCAN single point (10 atoms, 7×7×7 k-mesh): 6 s on 4 vCPUs (AMD EPYC).", "Together these used 44 vCPU-seconds."]}}